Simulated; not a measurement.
{"property": "formation energy and charge levels of a defect in a 2D semiconductor or insulator", "host": "monolayer WS₂ (2H)", "formula": "WS2", "defect": "Sr on a site of W", "symbol": "Sr_W", "series": ["Atoms on a site of W, in monolayer WS₂, with what is put in changing", "Monolayers with Sr on the site of a cation, with the host changing"], "method": "Plane-wave PAW DFT in our DFT code, on a free-standing monolayer that repeats only in its plane, with no symmetry and no vibrations. r²SCAN+rVV10 made 69 rough relaxations in a cell of 48 sites at one k-point, from different sites, remade bonds, random moves and net spins, and from the lowest neutral shapes among 120 relaxations in a learned potential. The search had no starts from the learned potential PET-MAD. In 3,051 other cases its starts gave a neutral form over 0.1 eV (4% of a typical gap) below the other first starts' in 1.0%, and such a form of another defect in 2.4%. That test covered only neutral states. r²SCAN+rVV10 relaxed the lowest few at each charge in the main cell of 108 sites at Γ, and HSE06, which has no dispersion here, relaxed the lowest few of those, and each charge's shape at the next. r²SCAN+rVV10 also tried HSE06's lowest. rev-vdW-DF2 relaxed only r²SCAN+rVV10's lowest, or failing that HSE06's. Each of these three functionals has its own lattice, which is held. Forces were brought under 0.025 eV/Å. The charges from −2 to +2 were tried. The screened hybrid is a single point on HSE06's structure. It is r²SCAN with a share of exact exchange that follows the sheet's calculated screening, from 7% at short range to 100% at long range. Spin–orbit coupling is only in the values that name it, which are single points with any moment along the normal. Each listed charge's lowest state in the main cell was tested by our DFT code's search for lower electronic states. A charged cell is corrected to a lone defect by our own form of the dielectric-slab correction (after Komsa and others, Phys. Rev. X 4, 031044), with r²SCAN+rVV10's static polarisabilities and the far atoms' potentials.", "lab_check_and_known_error": "This kind missed its lab check for levels, sites and ionisation energies, and passed it for the type of doping. The levels were measured by tunnelling in Mo and W dichalcogenides on substrates, while these sheets are free, and are themselves uncertain by 0.1 to 0.35 eV. With spin–orbit shifts added, HSE06's one-electron levels missed 21 measured depths by 0.30 eV on average (14% of the gap, against a mark of 10%), mostly by being shallower, and ordered 87% of clearly different pairs rightly. Its charge transition levels missed 12 by 0.29 eV (15%), the screened hybrid's by 0.27 (14%), and both ordered only 55% rightly. HSE06 had the measured type of doping in 24 of 26 cases, and the site, shape or spin in 10 of 14, some of them measured on thicker crystals, and two hosts' ionisation energies missed by 3% on average. Before doubtful measurements were set aside those were 25 of 29, 10 of 15 and, for three hosts, 6%. No formation energy was checked against a measurement. In r²SCAN+rVV10, and mostly in Mo and W dichalcogenides, a cell about twice as large moved formation energies and levels by 0.02 eV on average (under 1% of the mean energy or gap), though a shallow carrier's can move by 0.2. In that functional VASP repeated 49 formation energies to 0.02 eV on average (0.7% of their mean size), and 99 levels to under 0.01 eV (0.3% of the gap). In 59 cases from across this kind, a search with three times the starts found an HSE06 state that was over 0.1 eV lower (4% of a typical gap) at 10 of 195 charges, by up to 0.85 eV, though at none in a Mo or W dichalcogenide.", "definitions": "A defect counts as named while its guests stay near their sites and no other atom leaves its own by most of a bond. Other defects of the same atoms, such as swaps, weren't searched in full. Charge transition levels are thermodynamic, between the lowest shapes and spins found at each charge, and include the weakly screened energy of charging a sheet in vacuum. Of the band gaps, only the screened hybrid's and G₀W₀'s have that energy too, so a level just beyond another method's edge (a negative depth) can be inside a free sheet's gap. The screened hybrid's depths can be a few tenths of an eV too large, as its gap is mostly wider than G₀W₀'s and lacks spin–orbit coupling. A substrate or a dielectric would narrow the gap, and make donors and acceptors shallower. A carrier spreads over the cell if its mean weight on the outer half of the atoms is over 60% of that on all. A charge that is only such a carrier isn't counted, and a method that doesn't hold a charge has no value for its levels. A defect that is positive at mid-gap acts as a donor, and one that is negative as an acceptor, while a neutral one may still be a deep trap. There two charges are given where a level lies within 0.1 eV, and a neutral defect's spread carrier counts as given up. The screening length is 2π times the in-plane polarisability. One-electron levels are Kohn–Sham eigenvalues above that method's valence band, aligned by the far atoms with no charge correction. They're among the ten bands on either side of the last filled one, less those that spread over the cell. Without spin or spin–orbit coupling each holds two electrons. HSE06's solid reservoirs have r²SCAN+rVV10's cells, which are scaled to its own minimum unless they hold layers, chains or molecules. In a limit that is rich in one of the host's elements, the monolayer sets the other's, and no further compound is considered. A method in which the monolayer is unstable against its elements has no such limits. Heights count from the bent sheet, and nearest atoms are in Å from the defect's middle, with z along the normal. Moments are Hirshfeld's. A small v is a vacancy.", "notes": ["Sr_W(0) ended with other moments in r²SCAN+rVV10 with spin–orbit coupling than it started with.", "In HSE06 the level to the charge +2 lies well inside the valence band, and isn't listed.", "The charge -3 wasn't tried, and may be stable too.", "In HSE06 the charge +1 is stable over less than 0.15 eV, which is within the method's error."], "host_values": {"lattice_constants_Å": {"HSE06": [3.159], "r²SCAN+rVV10": [3.17], "rev-vdW-DF2": [3.173]}, "bonds_in_HSE06_Å": {"W–S": [2.4]}, "band_gap_eV": {"HSE06": 2.36, "screened hybrid": 2.93, "r²SCAN+rVV10": 1.97, "rev-vdW-DF2": 1.86, "r²SCAN+rVV10 with spin–orbit coupling": 1.71, "G₀W₀ from r²SCAN, on HSE06's structure": 2.7}, "valence_band_from_the_vacuum_eV": {"HSE06": -6.11, "screened hybrid": -6.43, "r²SCAN+rVV10": -5.95, "rev-vdW-DF2": -5.93, "r²SCAN+rVV10 with spin–orbit coupling": -5.72}, "static_screening_length_in_r²SCAN+rVV10_Å": 37.7, "formation_energy_eV_per_formula_unit": {"HSE06": -2.74, "r²SCAN+rVV10": -2.55, "rev-vdW-DF2": -2.49}}, "formation_energy_when_neutral_eV": {"from fcc Sr and bcc W": {"HSE06": 4.7, "r²SCAN+rVV10": 3.94, "rev-vdW-DF2": 3.93}, "on the two limits": "They are lower bounds, since a guest's own compounds with the host's elements may form first, which can raise them by several eV.", "W-rich, with Sr from fcc Sr": {"HSE06": 4.7, "r²SCAN+rVV10": 3.94, "rev-vdW-DF2": 3.93}, "S-rich, with Sr from fcc Sr": {"HSE06": 1.95, "r²SCAN+rVV10": 1.4, "rev-vdW-DF2": 1.44}}, "charge_with_the_Fermi_level_at_mid_gap": {"HSE06": "0 or -1", "screened hybrid": "0 or -1", "r²SCAN+rVV10": "0 or -1", "rev-vdW-DF2": "0 or -1"}, "charges_stable_within_the_gap": {"HSE06": [1, 0, -1, -2], "screened hybrid": [1, 0, -1, -2]}, "charge_transition_levels": [{"transition": "(+1/0)", "from_the_vacuum_eV": {"HSE06": -6.03, "screened hybrid": -6.04, "r²SCAN+rVV10": -6.01, "rev-vdW-DF2": -6.0, "r²SCAN+rVV10 with spin–orbit coupling": -5.92}, "above_the_valence_band_eV": {"HSE06": 0.08, "screened hybrid": 0.39, "r²SCAN+rVV10": -0.05, "rev-vdW-DF2": -0.07, "r²SCAN+rVV10 with spin–orbit coupling": -0.2}, "below_the_conduction_band_eV": {"HSE06": 2.28, "screened hybrid": 2.54, "r²SCAN+rVV10": 2.03, "rev-vdW-DF2": 1.93, "r²SCAN+rVV10 with spin–orbit coupling": 1.91}}, {"transition": "(0/-1)", "from_the_vacuum_eV": {"HSE06": -5.0, "screened hybrid": -5.02, "r²SCAN+rVV10": -5.01, "rev-vdW-DF2": -5.08, "r²SCAN+rVV10 with spin–orbit coupling": -4.99}, "above_the_valence_band_eV": {"HSE06": 1.11, "screened hybrid": 1.41, "r²SCAN+rVV10": 0.95, "rev-vdW-DF2": 0.84, "r²SCAN+rVV10 with spin–orbit coupling": 0.73}, "below_the_conduction_band_eV": {"HSE06": 1.25, "screened hybrid": 1.52, "r²SCAN+rVV10": 1.03, "rev-vdW-DF2": 1.02, "r²SCAN+rVV10 with spin–orbit coupling": 0.98}}, {"transition": "(-1/-2)", "from_the_vacuum_eV": {"HSE06": -3.99, "screened hybrid": -4.03, "r²SCAN+rVV10": -4.06, "rev-vdW-DF2": -4.16, "r²SCAN+rVV10 with spin–orbit coupling": -4.02}, "above_the_valence_band_eV": {"HSE06": 2.12, "screened hybrid": 2.41, "r²SCAN+rVV10": 1.89, "rev-vdW-DF2": 1.77, "r²SCAN+rVV10 with spin–orbit coupling": 1.7}, "below_the_conduction_band_eV": {"HSE06": 0.24, "screened hybrid": 0.52, "r²SCAN+rVV10": 0.08, "rev-vdW-DF2": 0.1, "r²SCAN+rVV10 with spin–orbit coupling": 0.01}}], "agreement_of_the_methods": "HSE06, r²SCAN+rVV10 and rev-vdW-DF2 agree on the sign of the formation energy from the elements, and span 0.77 eV, or 16% of the largest. HSE06, screened hybrid, r²SCAN+rVV10 and rev-vdW-DF2 agree on its charge at mid-gap, though a level lies close to there. From the vacuum, the 4 functionals' (+1/0) levels span 0.04 eV, or 2% of HSE06's gap. From the vacuum, the 4 functionals' (0/-1) levels span 0.08 eV, or 3% of HSE06's gap. From the vacuum, the 4 functionals' (-1/-2) levels span 0.17 eV, or 7% of HSE06's gap.", "states": [{"charge": 1, "method": "HSE06", "net_spin_μB": 1, "structure": "One Sr lies 0.60 Å along the normal from a site of W, with 6 S at 2.64 (×3), 2.84 (×2) and 2.86 Å and 6 W at 3.39 Å. The sheet bends by 0.2 Å across the cell.", "largest_moments_μB": ["W 0.27", "W 0.27", "W 0.09", "W 0.09"], "Bader_charges_e": ["Sr +1.35"], "one_electron_levels_in_the_gap_eV": {"HSE06": ["0.20: up, filled, 64% on W, 34% on S", "0.69: up, empty, 61% on W, 35% on S", "1.12: up, empty, 51% on W, 45% on S", "1.97: up, empty, 70% on W, 29% on S", "0.77: down, empty, 62% on W, 35% on S", "0.88: down, empty, 62% on W, 34% on S", "1.38: down, empty, 53% on W, 42% on S", "2.21: down, empty, 69% on W, 31% on S"], "r²SCAN+rVV10 with spin–orbit coupling": ["0.25 (×2): empty", "0.43: empty", "0.57: empty", "0.77: empty", "1.38: empty", "1.58: empty"]}, "charge_correction_eV": 0.75, "nearest_atoms": ["Sr 0.00 0.00 -0.78", "S 0.01 1.96 1.28", "S 1.71 -0.97 1.28", "S -1.71 -0.99 1.29", "S 2.08 -1.17 -1.90", "S 0.02 2.39 -1.90", "S -2.08 -1.20 -1.89", "W 3.33 -0.05 -0.18", "W 1.63 2.91 -0.18", "W -1.55 2.94 -0.15", "W 1.78 -2.81 -0.15", "W -3.33 -0.10 -0.16", "W -1.75 -2.84 -0.16", "S 0.01 -3.61 -1.65", "S -3.12 1.81 -1.65"]}, {"charge": 0, "method": "HSE06", "net_spin_μB": 2, "structure": "One Sr lies 0.10 Å along the normal from a site of W, with 6 S at 2.69 (×3) and 2.73 (×3) Å and 6 W at 3.33 Å.", "largest_moments_μB": ["W 0.25", "W 0.25", "W 0.24", "W 0.24", "W 0.24", "W 0.24", "Sr 0.12"], "Bader_charges_e": ["Sr +1.32"], "one_electron_levels_in_the_gap_eV": {"HSE06": ["0.24 (×2): up, filled, 65% on W, 32% on S", "1.02: up, empty, 48% on S, 47% on W, 5% on Sr", "1.97: up, empty, 70% on W, 29% on S", "1.03 (×2): down, empty, 63% on W, 32% on S, 5% on Sr", "1.54: down, empty, 52% on W, 43% on S, 5% on Sr"], "r²SCAN+rVV10 with spin–orbit coupling": ["0.12 (×2): filled", "0.40 (×2): empty", "0.77 (×2): empty", "1.62 (×2): empty"]}, "nearest_atoms": ["Sr 0.00 0.00 -0.14", "S -1.85 -1.07 1.55", "S 0.00 2.14 1.55", "S 1.85 -1.07 1.55", "S 0.00 2.22 -1.66", "S 1.92 -1.11 -1.66", "S -1.92 -1.11 -1.66", "W -1.74 -2.83 -0.03", "W -1.58 2.92 -0.03", "W 1.74 -2.83 -0.03", "W 1.58 2.92 -0.03", "W -3.32 -0.09 -0.03", "W 3.32 -0.09 -0.03"], "next_states_found": [{"higher_by_eV": {"HSE06": 0.06}, "net_spin_μB": 0, "structure": "One Sr lies 0.22 Å along the normal from a site of W, with 6 S at 2.68 (×3) and 2.75 (×3) Å and 6 W at 3.33 (×4) and 3.34 (×2) Å. Its moments are opposed (a broken-symmetry state), so this isn't a true gap between multiplets."}, {"higher_by_eV": {"HSE06": 0.2}, "net_spin_μB": 0, "structure": "One Sr lies 0.50 Å along the normal and 0.09 Å sideways from a site of W, with 7 S at 2.64 (×3), 2.82 (×3) and 3.59 Å and 6 W at 3.32 (×2) and 3.38 (×4) Å. The sheet bends by 0.2 Å across the cell."}]}, {"charge": -1, "method": "HSE06", "net_spin_μB": 1, "structure": "One Sr lies on a site of W, with 6 S at 2.70 Å and 6 W at 3.30 (×4) and 3.33 (×2) Å.", "largest_moments_μB": ["W 0.30", "W 0.30", "W 0.28", "W 0.28", "W -0.22", "W -0.22", "Sr 0.06"], "Bader_charges_e": ["Sr +1.30"], "one_electron_levels_in_the_gap_eV": {"HSE06": ["0.32: up, filled, 63% on W, 33% on S", "0.51: up, filled, 60% on W, 36% on S, 5% on Sr", "1.40: up, empty, 53% on W, 42% on S, 5% on Sr", "2.24: up, empty, 68% on W, 32% on S", "0.44: down, filled, 61% on W, 34% on S", "1.22: down, empty, 63% on W, 32% on S, 5% on Sr", "1.63: down, empty, 53% on W, 42% on S, 5% on Sr"], "r²SCAN+rVV10 with spin–orbit coupling": ["0.12: filled", "0.27: filled", "0.36: filled", "0.62: empty", "0.81: empty", "0.96: empty", "1.66: empty"]}, "charge_correction_eV": 0.8, "nearest_atoms": ["Sr 0.00 0.00 -0.01", "S -0.03 2.16 1.61", "S -1.89 -1.05 1.61", "S -0.03 2.17 -1.62", "S -1.89 -1.06 -1.62", "S 1.87 -1.08 -1.63", "S 1.87 -1.08 1.62", "W 1.71 -2.82 0.00", "W 3.30 -0.07 0.00", "W -1.63 2.90 0.00", "W -3.33 -0.04 0.00", "W 1.55 2.92 0.00", "W -1.75 -2.80 0.00"], "next_states_found": [{"higher_by_eV": {"HSE06": 0.15}, "net_spin_μB": 3, "structure": "One Sr lies on a site of W, with 6 S at 2.71 Å and 6 W at 3.31 Å."}]}, {"charge": -2, "method": "HSE06", "net_spin_μB": 0, "structure": "One Sr lies on a site of W, with 6 S at 2.69 Å and 6 W at 3.30 Å.", "Bader_charges_e": ["Sr +1.29"], "one_electron_levels_in_the_gap_eV": {"HSE06": ["0.73 (×2): filled, 63% on W, 32% on S, 5% on Sr", "1.52: empty, 49% on W, 45% on S, 5% on Sr"], "r²SCAN+rVV10 with spin–orbit coupling": ["0.39 (×2): filled", "0.58 (×2): filled", "1.00 (×2): empty"]}, "charge_correction_eV": 3.16, "nearest_atoms": ["Sr 0.00 0.00 0.00", "S 1.87 -1.08 1.60", "S 0.00 2.16 1.60", "S 0.00 2.16 -1.60", "S 1.87 -1.08 -1.60", "S -1.87 -1.08 -1.60", "S -1.87 -1.08 1.60", "W -1.59 2.89 0.00", "W -3.30 -0.07 0.00", "W -1.71 -2.82 0.00", "W 1.71 -2.83 0.00", "W 3.30 -0.07 0.00", "W 1.59 2.89 0.00"], "next_states_found": [{"higher_by_eV": {"HSE06": 0.22}, "net_spin_μB": 2, "structure": "One Sr lies on a site of W, with 6 S at 2.70 Å and 6 W at 3.29 (×4) and 3.31 (×2) Å."}]}], "run_times": ["r²SCAN+rVV10 single point in our DFT code (48 atoms): 13 s on 4 vCPUs (AMD EPYC).", "r²SCAN+rVV10 rough relaxations of the search, up to eight in turn, in our DFT code, 17 runs (48 atoms): 41 to 882 s each on 4 vCPUs (AMD EPYC 9755).", "relaxations with a learned potential, and not DFT (48 atoms): 5 s on one shared H100.", "r²SCAN+rVV10 single point in our DFT code, 7 runs (108 atoms): 21 to 130 s each on 16 vCPUs (AMD EPYC, AMD EPYC 9755, AMD EPYC 9845).", "r²SCAN+rVV10 relaxation in our DFT code, 10 runs (108 atoms): 57 to 329 s each on 16 vCPUs (AMD EPYC 9755, Intel Xeon 6975P-C).", "HSE06 single point in our DFT code (108 atoms): 15 s on one H200.", "HSE06 relaxation in our DFT code, 16 runs (108 atoms): 11 to 44 s each on one H100.", "HSE06 search for a lower electronic state in our DFT code, 5 runs (108 atoms): 30 to 200 s each on one H100.", "r²SCAN+rVV10 search for a lower electronic state in our DFT code, 6 runs (108 atoms): 255 to 983 s each on 16 vCPUs (AMD EPYC 9755, Intel Xeon 6975P-C).", "screened hybrid single point in our DFT code (108 atoms): 20 s on one H200.", "screened hybrid single point with a search for a lower electronic state in our DFT code, 5 runs (108 atoms): 36 to 92 s each on one H100.", "rev-vdW-DF2 single point in our DFT code (108 atoms): 19 s on 16 vCPUs (AMD EPYC).", "rev-vdW-DF2 relaxation with a search for a lower electronic state in our DFT code, 5 runs (108 atoms): 77 to 264 s each on 16 vCPUs (AMD EPYC 9755, Intel Xeon 6975P-C).", "r²SCAN+rVV10 spin–orbit single point in our DFT code (108 atoms): 9 s on one H200.", "r²SCAN+rVV10 spin–orbit single point with a search for a lower electronic state in our DFT code, 5 runs (108 atoms): 21 to 90 s each on one H100."]}